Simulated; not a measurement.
{"formula": "Zn2GaO2N", "space_group": "Cmc2_1", "property": "Seebeck coefficient against doping and temperature", "of": {"carriers": "holes"}, "method": {"name": "Boltzmann equation at a constant relaxation time, on HSE06's bands with spin–orbit coupling, as our own script fitted them to its levels and r²SCAN's", "program": "The DFT code and BoltzTraP2 26.3.1"}, "notes": ["BoltzTraP2 interpolated the bands from 138 k-points that symmetry leaves distinct, and misses further points near the edges by about 2 meV.", "Each mass is that of one parabolic band with as many holes and the same conductivity or Seebeck coefficient.", "The values without an axis are for grains of all orientations side by side.", "While one sign of carrier conducts, the coefficient depends on how the relaxation time changes with energy, and not on its length. The second set of values has scattering in proportion to the density of states, which in doped crystals missed measurements by more, nearly always falling short, and sometimes had the wrong sign.", "Doping only moves the Fermi level in the static crystal's bands, which is crude at 10²¹ per cm³. Phonon drag and polarons are left out, and whether the crystal can be so doped or so heated isn't calculated.", "The remaining notes are on the crystal's structure and ground state.", "The gap of an oxide of Zn, Cd, In or tetravalent Sn in r²SCAN is often half the real one."], "caution": "Some of these results are doubtful; see the notes after them.", "values": {"net_doping_per_cm3": [1e+18, 1e+19, 1e+20, 1e+21], "seebeck_coefficient_microvolt_per_K": {"300 K": [626, 428, 236, 90], "600 K": [736, 538, 343, 171], "900 K": [804, 606, 409, 224]}, "seebeck_coefficient_with_scattering_by_density_of_states_microvolt_per_K": {"300 K": [566, 369, 179, 27], "600 K": [657, 459, 263, 89], "900 K": [720, 522, 325, 141]}, "seebeck_coefficient_by_axis_microvolt_per_K": {"a": {"300 K": [650, 452, 261, 111], "600 K": [766, 568, 372, 194], "900 K": [830, 631, 434, 244]}, "b": {"300 K": [622, 424, 231, 81], "600 K": [722, 524, 329, 154], "900 K": [786, 588, 391, 205]}, "c": {"300 K": [619, 421, 228, 83], "600 K": [728, 530, 335, 166], "900 K": [801, 602, 406, 222]}}, "conductivity_over_relaxation_time_1e18_per_ohm_m_s": {"300 K": [0.017, 0.17, 1.6, 13], "600 K": [0.013, 0.13, 1.3, 11], "900 K": [0.011, 0.11, 1.1, 10]}, "conductivity_over_relaxation_time_by_axis_1e18_per_ohm_m_s": {"a": {"300 K": [0.01, 0.1, 1.0, 10], "600 K": [0.01, 0.1, 1.0, 9.9], "900 K": [0.0094, 0.094, 0.94, 9.2]}, "b": {"300 K": [0.018, 0.18, 1.7, 13], "600 K": [0.013, 0.13, 1.3, 11], "900 K": [0.01, 0.1, 0.98, 8.8]}, "c": {"300 K": [0.022, 0.22, 2.2, 16], "600 K": [0.017, 0.17, 1.6, 14], "900 K": [0.013, 0.13, 1.3, 12]}}, "fermi_level_below_the_valence_band_top_eV": {"300 K": [-0.12, -0.06, 0.0, 0.11], "600 K": [-0.31, -0.19, -0.07, 0.07], "900 K": [-0.53, -0.35, -0.17, 0.02]}, "conductivity_mass_in_electron_masses": {"300 K": [1.7, 1.7, 1.7, 2.2], "600 K": [2.1, 2.1, 2.2, 2.5], "900 K": [2.6, 2.6, 2.6, 2.8]}, "seebeck_mass_in_electron_masses": {"300 K": [2.8, 2.8, 2.8, 3.2], "600 K": [3.3, 3.3, 3.3, 3.7], "900 K": [3.7, 3.7, 3.7, 3.9]}, "highest_power_factor_over_relaxation_time_1e10_W_per_m_K2_s": {"300 K": 11, "600 K": 33, "900 K": 50}, "doping_at_that_power_factor_per_cm3": {"300 K": 3e+20, "600 K": 1e+21, "900 K": 1e+21}, "seebeck_coefficient_at_that_power_factor_microvolt_per_K": {"300 K": 145, "600 K": 171, "900 K": 224}, "gap_of_these_bands_eV": 2.64}, "structure": {"cell": {"a": 9.607, "b": 5.59, "c": 5.229}, "sites": [["Zn", "8b", 0.1613, 0.1707, 0], ["Ga", "4a", 0, 0.3443, 0.4941], ["O", "8b", 0.1602, 0.1729, 0.6118], ["N", "4a", 0, 0.3433, 0.1331]], "relaxed_in": "r²SCAN", "starting_structure": "a calculated one from the Alexandria database"}, "ground_state": {"method": "r²SCAN", "program": "dft", "energy_above_hull_meV_per_atom": 18, "magnetic_order": "none"}, "notes_on_the_results": {"notes": ["The bands are r²SCAN's, corrected by a fit to HSE06's own levels at 42 k-points. Near the edges the fit misses a point that is left out of it by about 7 meV, on average.", "The bands have a gap of 2.64 eV, against a gap of 1.57 eV in r²SCAN with spin–orbit coupling.", "Within 0.3 eV of their top, the valence bands have maxima at Γ (one valley, shared by 2 bands).", "The highest power factor is sought among the dopings of 10¹⁷ to 10²¹ per cm³ that give the coefficient the carriers' own sign, and leave the Fermi level within 0.5 eV of the gap. At 600 and 900 K it is still rising at one of those limits."], "on_the_method": {"known_error": "In our only tests with gaps over 1 eV in r²SCAN, on three oxides and TiCoSb, whose gaps reach 2.2 eV, it fell short of all 14 measured coefficients, typically by a third."}}, "run_times": {"this_property": ["r²SCAN+SOC single point with band energies, 6 runs (12 atoms, 72 k-points): from 11 s (bands at 9 k-points) to 24 s (bands at 62 k-points) on 16 vCPUs (AMD EPYC), summing to 98 s.", "r²SCAN+SOC single point with band energies (12 atoms, 72 k-points, bands at 4 k-points): 27 s on 4 vCPUs (AMD EPYC).", "Gaussian-process model of a hybrid's correction to the bands, 3 runs: 2 s each on 4 vCPUs (AMD EPYC), summing to 6 s.", "HSE06+SOC single point with band energies, 2 runs (12 atoms, 36 k-points, light settings): 2.6 min (bands at 12 k-points) and 3.0 min (bands at 18 k-points) on 16 vCPUs (AMD EPYC).", "BoltzTraP2, band interpolation and Boltzmann transport (12 atoms, 12 bands, 138 irreducible k-points): 19 s on 4 vCPUs (AMD EPYC).", "BoltzTraP2, band interpolation and search for valleys (12 atoms, 12 bands, 138 irreducible k-points): 21 s on 4 vCPUs (AMD EPYC).", "Together these used 2.0 vCPU-hours."]}}